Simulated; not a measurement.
{"formula": "SrGa2Ge2O8", "space_group": "P2_1/c", "property": "point defect", "of": {"defect": "interstitial H"}, "method": {"name": "r²SCAN supercell at one k-point, searched from several starting structures in PBEsol, corrected for its size, and set against HSE06's band edges", "program": "VASP 6.6.1, with our DFT code for the band edges and the permittivity, and pydefect 0.10.1 for the correction", "known_error": "This sort of defect wasn't checked systematically, but donors' levels deeper than 0.1 eV were 0.4 eV from measured ones on average, and anion vacancies' 0.6 eV; formation energies were 0.5 eV off for Schottky and Frenkel pairs, nearly all in halides, and a like calculation of neutral oxygen vacancies was 0.8 eV off."}, "notes": ["Charges from +1 to −1 were calculated, in a supercell of 104 atoms whose images lie 12.5 Å apart. There, at one mean-value k-point, away from Γ, VASP relaxed eleven defect structures with PBEsol, and then, with r²SCAN, the best at each charge that the defect held. A relaxation stops, often at its first step in the second functional, once it is predicted to gain under 4 meV more in the first or 8 meV in the second, and that gain is counted. One that runs out of steps may have up to 50 meV left. The size correction (after Kumagai and Oba) uses a static permittivity of 7.0 to 7.6 by axis.", "Only its likeliest places were calculated, so a lower one may have been missed. Only the nearest neighbours are listed, so longer bonds may be left out. HSE06 often makes so wide a gap too narrow, by a few tenths of an eV or, in the widest, by over 2 eV, so levels may lie further from one edge or both than is given, and one just inside the true gap may be missed. The edges' error also passes into the formation energies of charged states, and of those with a shallow or localised carrier.", "The remaining notes are on the crystal's structure and ground state.", "The gap in r²SCAN is typically 20 to 30% too narrow, by our tests."], "caution": "Some of these results are doubtful; see the notes after them.", "values": {"host_band_gap_eV": 5.15, "stable_charges": null, "transition_levels": [{"charges": "+1/0", "above_valence_band_eV": null, "below_conduction_band_eV": null}, {"charges": "0/-1", "above_valence_band_eV": null, "below_conduction_band_eV": null}], "formation_energy_with_fermi_level_at_valence_band_top_eV": {"+1": -2.4, "0": null, "-1": 6.15}, "formation_energy_with_fermi_level_in_mid_gap_eV": 0.17, "growth_for_these_energies": {"favours_the_defect": "most", "chemical_potentials_from_elements_at_0_K_eV": {"H": -0.71}, "in_equilibrium_with": ["H₂ gas at 1000 K and 1 bar"]}, "unpaired_electrons": {"+1": 0, "0": 1, "-1": 0}}, "structure": {"cell": {"a": 8.592, "b": 9.694, "c": 9.214, "beta": 90.51}, "sites": [["Sr", "4e", 0.2499, 0.0869, 0.1152], ["Ga", "4e", 0.069, 0.6934, 0.0532], ["Ga", "4e", 0.4329, 0.0762, 0.7348], ["Ge", "4e", 0.0618, 0.0799, 0.7428], ["Ge", "4e", 0.4411, 0.6986, 0.0575], ["O", "4e", 0.0166, 0.0789, 0.3089], ["O", "4e", 0.0666, 0.6271, 0.6183], ["O", "4e", 0.0697, 0.1976, 0.6001], ["O", "4e", 0.2448, 0.075, 0.8292], ["O", "4e", 0.2614, 0.6348, 0.0022], ["O", "4e", 0.4243, 0.1981, 0.5843], ["O", "4e", 0.433, 0.6296, 0.6174], ["O", "4e", 0.4809, 0.0917, 0.3055]], "relaxed_in": "r²SCAN", "starting_structure": "a measured one from the Crystallography Open Database"}, "ground_state": {"method": "r²SCAN", "program": "our DFT code", "energy_above_hull_meV_per_atom": 0, "magnetic_order": "none"}, "notes_on_the_results": {"notes": ["Aligned by the mean electrostatic potential, HSE06's valence-band top lies 0.83 eV below r²SCAN's, and its conduction-band bottom 0.37 eV above r²SCAN's, whose gap is 3.94 eV with the supercell's settings. Unless it is said below, a deep level stays put while those edges move, so its depth changes by that edge's shift.", "At a charge of +1, it has 1 O at 0.97 Å. At a charge of −1, it has 1 Ga at 1.63 Å, and one O atom has moved 1.0 Å away from it. At a charge of 0 the defect has the localised electron. 38% of its orbital is on one Ge, with 49% in all on four O nearby. The Ge's 4 bonds to O, of 1.74 to 1.87 Å, lengthen by between 0.06 and 0.36 Å. The Ge moves 0.22 Å relative to those neighbours.", "The following capture's numbers are only for information, and aren't settled, since the energy of one of its two charges isn't. At a charge of 0 the defect can capture a hole from the valence-band top, which frees 4.19 eV. The atoms then move, by 5.4 amu^½ Å in mass-weighted distance, and give 2.28 eV to phonons, so the emission peaks at 1.90 eV. Of that relaxation, 0.34 eV is the correction for the cell's size, mostly for the ions' polarisation beyond it. The motion and its forces are only those within the cell. By the forces that set off that motion, the phonons' mean energy is 54 meV, and so the Huang–Rhys factor is 42. That makes the band 0.83 eV wide at half its height in the cold, and 0.94 eV at 300 K. The two states' parabolas cross 0.40 eV up, which is the classical barrier to capture without light. Any error in HSE06's gap passes into these energies.", "At a charge of 0 the electron is loosely trapped. In our tests such ones came out up to 1.1 eV deeper than in HSE06, so that charge's energy and levels aren't settled.", "These numbers aren't settled, and are only for information. The charges that came out stable are +1, 0 and −1. With the Fermi level at the valence-band top, the formation energy came out at 1.79 eV at a charge of 0. A localised carrier's energy is from an orbital of the distorted cell without it, and moves with its band edge from r²SCAN to HSE06. Counted from the valence-band top, the runs put the level (+1/0) at 4.19 eV and the level (0/−1) at 4.36 eV.", "H₂ is taken as no richer than at 1000 K and 1 bar, and all else is at 0 K. Steam and hydrogen's other gaseous compounds are counted only as solids at 0 K, so in a crystal that hydrogen reduces easily the true formation energy is higher. With the Fermi level less than 2.40 eV above the valence-band top its energy is below zero, so it would form until it had pushed the Fermi level back."]}, "run_times": {"this_property": ["Our DFT code, r²SCAN single point (52 atoms, 16 k-points): 18 s on 16 vCPUs (AMD EPYC).", "Our DFT code, HSE06 single point (52 atoms, 8 k-points): 2.4 min on 32 vCPUs (AMD EPYC).", "Our DFT code, r²SCAN single point with band energies (52 atoms, 36 k-points, bands at 4 k-points): 25 s on 16 vCPUs (AMD EPYC).", "Our DFT code, r²SCAN DFPT Γ-point phonons, permittivity and Born charges with their ground state (52 atoms, 16 k-points, further k-points of its own for the field's response): 5.2 min on 16 vCPUs (AMD EPYC).", "pydefect, finite-size charge corrections, 15 runs: 2 to 3 s each on 4 vCPUs (AMD EPYC), summing to 32 s.", "Its runs, timed or not, include those on the perfect crystal, and any on an element, but not those behind its hull of competing phases."]}}